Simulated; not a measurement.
{"formula": "K2LaNpS4", "space_group": "P2/m", "property": "relaxed structure and formation energy", "method": {"name": "r²SCAN+rVV10", "program": "dft", "known_error": "On compounds of Pa to Cm in our tests, with or without rVV10, it missed over 50 measured formation enthalpies by 0.07 to 0.08 eV per atom and 147 volumes by 2.2% on average."}, "notes": ["A learned potential took the relaxation's first steps, and DFT finished it. No distortion of lower symmetry was looked for, except any that an order of spins or orbitals brings, so the crystal may be unstable against one.", "The values with spin–orbit coupling rest on a further run, with no atom moved and the spins started along c. All the others leave it out. With Pa to Cm we haven't tested the coupling's effect on the formation energy against measurement, and it can differ much between functionals and between programs.", "The hull is built from a list of measured and predicted phases of these elements, in the same method. Most of those were relaxed by a learned potential and then loosely by DFT, which in a few left the potential's cell as it was.", "In our tests the cohesive energies of Th to Cm missed by up to 1 eV per atom.", "A label such as K1 counts that element's sites, in the structure's order.", "The formation energy is relative to bcc K, double hcp La, α-Np and orthorhombic S₈.", "Our list of phases has no other structure of this formula, so none was compared.", "A partly filled 5f shell has several states in r²SCAN, and a calculation can end in one that is up to 0.1 eV per atom above the lowest, with another gap and another ranking of the magnetic orders.", "The moments on neptunium are the spins alone, without the orbital moment, which opposes the spin and is usually as large or larger. The real moments on neptunium, and their order, may be quite different, or they may vanish.", "Neptunium has no stable isotope, so this crystal is radioactive.", "With spin–orbit coupling a gap in r²SCAN+rVV10 is usually too narrow, so it needn't be nearer the real one than the gap without.", "r²SCAN+rVV10 can choose the wrong magnetic order, or give one to a crystal that really has none."], "caution": "Some of these results are doubtful; see the notes after them.", "structure": {"cell": {"a": 7.294, "b": 4.208, "c": 7.664, "beta": 108.43}, "sites": [["K", "1a", 0, 0, 0], ["K", "1e", 0.5, 0.5, 0], ["La", "1f", 0, 0.5, 0.5], ["Np", "1g", 0.5, 0, 0.5], ["S", "2m", 0.243, 0, 0.7116], ["S", "2n", 0.2688, 0.5, 0.2907]], "relaxed_in": "r²SCAN+rVV10", "before_relaxation": {"source": "a calculated one from the Alexandria database", "space_group": "P2/m", "cell": {"a": 7.297, "b": 4.201, "c": 7.758, "beta": 108.35}, "sites": [["K", "1a", 0, 0, 0], ["K", "1e", 0.5, 0.5, 0], ["La", "1f", 0, 0.5, 0.5], ["Np", "1g", 0.5, 0, 0.5], ["S", "2m", 0.2439, 0, 0.7077], ["S", "2n", 0.2755, 0.5, 0.2982]]}}, "values": {"formation_energy_eV_per_atom": -2.072, "energy_above_hull_meV_per_atom": 1, "cohesive_energy_eV_per_atom": 4.98, "band_gap_eV": 0.98, "gap_is_direct": true, "least_direct_gap_eV": 0.98, "density_g_per_cm3": 4.33, "volume_Å3_per_atom": 27.9, "magnetic_order": "antiferromagnetic", "kind_of_order_is_decided_in_this_method": false, "net_moment_μB_per_formula_unit": 0.0, "formation_energy_with_spin_orbit_eV_per_atom": -2.047, "band_gap_with_spin_orbit_eV": 0.75, "dimensions_of_bonding": 3, "is_polar": false, "nearest_neighbours_Å": {"Np–S": 2.84, "La–S": 2.9, "K–S": 3.19}, "neighbours": {"K1": "6 S at 3.24 Å [KS₆ octahedron, angles 81 to 99°]", "K2": "6 S at 3.19 Å [KS₆ octahedron, angles 81 to 99°]", "La": "6 S at 2.90 Å [LaS₆ octahedron, angles 85 to 95°]", "Np": "6 S (2 at 2.84 and 4 at 2.85 Å) [NpS₆ octahedron, angles 85 to 95°]", "S1": "1 Np at 2.84 Å, 2 La at 2.90 Å and 3 K (2 at 3.19 and 1 at 3.24 Å)", "S2": "2 Np at 2.85 Å, 1 La at 2.90 Å and 3 K (1 at 3.19 and 2 at 3.24 Å)"}, "lowest_mixture_of_other_formulas": [{"formula": "KLaS2", "space_group": "R-3m", "share_of_atoms": 0.5, "formation_energy_eV_per_atom": -2.205, "structure_is_from": "the Materials Project"}, {"formula": "KNpS2", "space_group": "R-3m", "share_of_atoms": 0.5, "formation_energy_eV_per_atom": -1.941, "structure_is_from": "Alexandria"}], "energy_above_that_mixture_meV_per_atom": 1}, "notes_on_the_results": {"notes": ["Through its 6 S, La shares edges with 2 La and 4 Np. Through its 6 S, Np shares edges with 4 La and 2 Np. That count leaves out K.", "The magnetic order is undecided, since the lowest states are too close to rank with confidence.", "The gap depends on the order: in r²SCAN+rVV10 and on the same k-points, another state, with a net moment of 4.0 μB per formula unit, has a gap that is 0.16 eV narrower.", "Its gap is called direct or indirect in the zone of the magnetic cell, which is twice as large as the crystal's primitive cell and folds its bands. r²SCAN puts the filled 5f levels of neptunium too high and the empty ones too low, so the real gap may be much wider than r²SCAN's.", "A run with spin–orbit coupling can settle in several states, so it was started both afresh and from the saved density of a run without the coupling. The start from the density gives the values with the coupling, since it ended 166 meV per Np atom below the fresh start, which had a gap of 0.40 eV. These starts can't rule out a still lower state. Each run that read the density was on the DFT code, and its time includes a repeat of the run that saved it."]}, "run_times": {"relaxation_and_ground_state": ["The learned potential PET-OMat, first guess at the structure, which DFT may not use (8 atoms): 9 s on 4 vCPUs (Intel Xeon).", "r²SCAN+rVV10 single point, 7 runs (8 atoms, spin-polarised): from 37 s (60 k-points, light settings) to 71 s (72 k-points, light settings) on 4 vCPUs (Intel Xeon), summing to 6.2 min.", "r²SCAN+rVV10 single point, 12 runs (spin-polarised): from 16 s (16 atoms, 24 k-points, light settings) to 43 s (16 atoms, 100 k-points) on 16 vCPUs, summing to 5.8 min.", "r²SCAN+rVV10 relaxation (8 atoms, 96 k-points, spin-polarised, 6 steps): 1.8 min on 16 vCPUs (Intel Xeon).", "r²SCAN+rVV10 single point with band energies, 3 runs (16 atoms, spin-polarised): from 39 s (30 k-points, bands at 11 k-points) to 2.0 min (100 k-points, bands at 112 k-points) on 16 vCPUs (Intel Xeon), summing to 4.0 min.", "r²SCAN+rVV10+SOC single point with band energies, 2 runs (16 atoms, 30 k-points): 15 min (bands at 11 k-points) and 25 min (with a search for the band edges over many further k-points) on 16 vCPUs (Intel Xeon).", "r²SCAN+rVV10+SOC single point with band energies, 2 runs (16 atoms, 30 k-points): 11 min (bands at 11 k-points) and 72 min (with a search for the band edges over many further k-points) on 4 vCPUs (Intel Xeon).", "Together these used 20 vCPU-hours."]}}